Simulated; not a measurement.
{"formula": "Cu2InAlSe4", "space_group": "I-4", "property": "point defect", "of": {"defect": "Ni on Cu's site", "site": ["Cu", "2a", 0, 0, 0]}, "method": {"name": "DD-RSH-CAM supercell at one k-point, with the atoms held where r²SCAN left them after a search in PBEsol, and corrected for its size", "program": "VASP 6.6.1, with our DFT code for the band gap and the permittivities, and pydefect 0.10.1 for the correction", "known_error": "Only four levels of V to Ni in semiconductors were checked, which were 0.5 eV from measured ones on average and up to 1.2."}, "notes": ["Where Ni has a partly filled d or f shell, its levels are less sure, since its structures and spins come from semilocal functionals, and a hybrid too can misplace such a shell.", "Only the nearest neighbours are listed, so longer bonds may be left out.", "The remaining notes are on the crystal's structure and ground state.", "r²SCAN puts Cu's and Ag's filled d levels too high, so such a compound's gap is typically 0.6 to 1.1 eV too narrow, and can close."], "values": {"host_band_gap_eV": 2.03, "stable_charges": [1, 0], "further_charges_may_be_stable": true, "transition_levels": [{"charges": "+1/0", "above_valence_band_eV": 1.8, "below_conduction_band_eV": 0.23}]}, "structure": {"cell": {"a": 5.697, "c": 11.364}, "sites": [["Cu", "2a", 0, 0, 0], ["Cu", "2c", 0, 0.5, 0.25], ["In", "2b", 0, 0, 0.5], ["Al", "2d", 0, 0.5, 0.75], ["Se", "8g", 0.2337, 0.2368, 0.8681]], "relaxed_in": "r²SCAN", "starting_structure": "a calculated one from the Materials Project"}, "ground_state": {"method": "r²SCAN", "program": "our DFT code", "energy_above_hull_meV_per_atom": 4, "magnetic_order": "none"}, "notes_on_the_results": {"notes": ["Charges from +3 to −1 were calculated, in a supercell of 48 atoms whose images lie 10.7 Å apart. There, at one mean-value k-point, away from Γ, VASP relaxed 23 defect structures with PBEsol, and then, with r²SCAN, the best at each charge that the defect held. A relaxation stops, often at its first step in the second functional, once it is predicted to gain under 4 meV more in the first or 8 meV in the second, and that gain is counted. One that runs out of steps may have up to 50 meV left. The size correction (after Kumagai and Oba) uses a static permittivity of 10.8 to 11.3 by axis. Of two sites it is on the one that is lowest at a charge of +1, by 0.02 eV in PBEsol. Its other charges were started only there, and on another site its levels may differ.", "VASP then ran DD-RSH-CAM on four of the defect's structures and on the perfect cell, with the atoms held. Those are the states that were stable in r²SCAN or might become so, with any other spin that lay lowest in PBEsol but that neither of the two could hold, and the hybrid hasn't tested any other charge. The valence-band top is the perfect cell's highest level, moved by r²SCAN's step from its k-point to the true top, and the gap of 2.0 eV is DD-RSH-CAM's by our DFT code. DD-RSH-CAM's share of exact exchange falls from 100% at short range to 12% at long range, which is the inverse of the crystal's electronic permittivity, and is half way between at 0.4 Å. In our tests DD-RSH-CAM gives Cu₂O its measured gap, but makes those of CuCl, CuBr and CuI 0.5 to 0.8 eV too wide.", "As the Fermi level rises through the gap, the defect's charge goes from +1 to 0. (+1/0) lies 1.80 eV above the valence-band top and 0.23 eV below the conduction-band bottom. No negative state was found to be stable in the gap.", "Counting from the valence-band top, the study from r²SCAN's energies, in HSE06's gap of 1.5 eV, has (+1/0) at 0.79 eV. That puts (+1/0) 0.68 eV below HSE06's conduction-band bottom.", "At a charge of +1, with two unpaired electrons and 96% of the atoms' spin on one Ni, it has 4 Se at 2.41 Å, where Cu had 4 Se at 2.42 Å. At a charge of 0, with one unpaired electron and 98% of the atoms' spin on one Ni, it has 4 Se at 2.39 Å, where Cu had 4 Se at 2.42 Å.", "These further numbers aren't settled. A state at a charge of +3 isn't counted, since a carrier is held only weakly or loosely, and a distortion that wasn't calculated might trap it. If it is counted, then by DD-RSH-CAM's own states, at +3, +1, 0 and −1, (+3/+1) lies 0.28 eV above the valence-band top. The energy of so spread a hole depends on the cell. At its one k-point, the perfect crystal's highest filled level lies 0.10 eV below the valence-band top, and the hole gains up to 0.21 eV by exchange with itself."]}, "run_times": {"this_property": ["Our DFT code, r²SCAN DFPT permittivity and Born charges with their ground state (8 atoms, 200 k-points, further k-points of its own for the field's response): 1.7 min on 16 vCPUs (AMD EPYC).", "Our DFT code, RPA@r²SCAN dielectric matrix at one q-point with its ground state (8 atoms, 4 k-points, 769 empty bands, 150 eV screening cutoff): 16 s on 16 vCPUs (Intel Xeon).", "Our DFT code, DD-RSH-CAM single point (8 atoms, 75 k-points): 52 s on 16 vCPUs (Intel Xeon).", "Our DFT code, r²SCAN single point (8 atoms, 4×4×4 k-mesh): 9 s on 4 vCPUs (Intel Xeon Platinum 8488C).", "Our DFT code, HSE06 single point (8 atoms, 75 k-points): 30 s on 16 vCPUs (Intel Xeon).", "Our DFT code, r²SCAN single point with band energies (8 atoms, 5×5×5 k-mesh, bands at 4 k-points): 11 s on 4 vCPUs (Intel Xeon 6975P-C).", "Our DFT code, r²SCAN DFPT Γ-point phonons, permittivity and Born charges with their ground state (8 atoms, 200 k-points, further k-points of its own for the field's response): 2.2 min on 16 vCPUs (AMD EPYC).", "pydefect, finite-size charge corrections, 29 runs: 1 to 3 s each on 4 vCPUs, summing to 53 s.", "Its runs, timed or not, include those on the perfect crystal, and the semilocal search for the defect's structures."]}}